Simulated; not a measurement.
{"formula": "La2Pt6ZnP", "space_group": "Pmmn", "property": "relaxed structure and formation energy", "method": {"name": "r²SCAN", "program": "our DFT code", "known_error": "On alloys and other crystals with few anions or none in our tests, it missed measured formation enthalpies by 0.05 eV per atom and volumes by 1.5% on average. Its competing phases and elements may have used any of our builds. Put on one zero, their energies agreed within 0.13 meV per atom in nine of ten, but about one magnetic run in fifty ended in another state."}, "notes": ["A learned potential took the relaxation's first steps, and DFT finished it. No distortion of lower symmetry was looked for, except any that an order of spins or orbitals brings, so the crystal may be unstable against one.", "The values with spin–orbit coupling rest on a further run, with no atom moved. All the others leave it out. In our tests on six compounds, our DFT code and VASP differed by 0.01 eV per atom on average in the coupling's effect on the formation energy.", "The hull is built from a list of measured and predicted phases of these elements, in the same method. Most of those were relaxed by a learned potential and then loosely by DFT, which in a few left the potential's cell as it was.", "In our tests the cohesive energies of 22 transition metals missed by 0.4 eV per atom on average, and a compound carries its elements' errors in proportion.", "The states at the Fermi level are averaged over about 0.1 eV.", "A label such as Pt1 counts that element's sites, in the structure's order.", "Our list of phases has no other structure of this formula, so none was compared."], "values": {"formation_energy_eV_per_atom": -1.007, "energy_above_hull_meV_per_atom": 68, "cohesive_energy_eV_per_atom": 5.69, "band_gap_eV": 0.0, "states_at_fermi_level_per_eV_per_atom": 0.53, "unenhanced_sommerfeld_coefficient_mJ_per_K2_per_mol_of_atoms": 1.24, "density_g_per_cm3": 13.0, "volume_Å3_per_atom": 19.72, "magnetic_order": "none", "formation_energy_with_spin_orbit_eV_per_atom": -0.97, "band_gap_with_spin_orbit_eV": 0.0, "states_at_fermi_level_with_spin_orbit_per_eV_per_atom": 0.51, "dimensions_of_bonding": 3, "is_polar": false, "nearest_neighbours_Å": {"Pt–P": 2.34, "Pt–Zn": 2.51, "La–Pt": 3.08}, "neighbours": {"La": "11 Pt at 3.08 to 3.55 Å and 2 Zn at 3.45 Å", "Pt1": "1 P at 2.37 Å, 1 Zn at 2.59 Å, 4 Pt (2 at 2.71 and 2 at 2.76 Å) and 3 La (2 at 3.09 and 1 at 3.17 Å)", "Pt2": "1 P at 2.34 Å, 1 Zn at 2.51 Å, 2 Pt at 2.75 and 2.80 Å and 4 La (2 at 3.08 and 2 at 3.28 Å)", "Pt3": "1 P at 2.45 Å, 1 Zn at 2.59 Å, 6 Pt at 2.71 to 2.82 Å and 4 La (2 at 3.30 and 2 at 3.55 Å)", "Zn": "6 Pt (2 at 2.51 and 4 at 2.59 Å) and 4 La at 3.45 Å", "P": "6 Pt (2 at 2.34, 2 at 2.37 and 2 at 2.45 Å)"}, "lowest_mixture_of_other_formulas": [{"formula": "La2Pt8P", "space_group": "Amm2", "share_of_atoms": 0.55, "formation_energy_eV_per_atom": -1.026, "structure_is_by_analogy": true}, {"formula": "LaPt3Zn2", "space_group": "P6/mmm", "share_of_atoms": 0.3, "formation_energy_eV_per_atom": -0.927, "structure_is_by_analogy": true}, {"formula": "LaPtP", "space_group": "P6_3/mmc", "share_of_atoms": 0.15, "formation_energy_eV_per_atom": -1.553, "structure_is_from": "the Materials Project"}], "energy_above_that_mixture_meV_per_atom": 68}, "structure": {"origin_choice": 2, "cell": {"a": 5.554, "b": 8.685, "c": 8.177}, "sites": [["La", "4e", 0.25, 0.5137, 0.2242], ["Pt", "4e", 0.25, 0.5025, 0.6122], ["Pt", "4f", 0.0021, 0.25, 0.0374], ["Pt", "4f", 0.0035, 0.25, 0.5114], ["Zn", "2a", 0.25, 0.25, 0.7804], ["P", "2b", 0.25, 0.75, 0.7334]], "relaxed_in": "r²SCAN", "before_relaxation": {"source": "a calculated one from the Alexandria database", "space_group": "Pmmn", "origin_choice": 2, "cell": {"a": 5.603, "b": 8.765, "c": 8.194}, "sites": [["La", "4e", 0.25, 0.5139, 0.226], ["Pt", "4e", 0.25, 0.5025, 0.6126], ["Pt", "4f", 0.0027, 0.25, 0.0398], ["Pt", "4f", 0.0036, 0.25, 0.5116], ["Zn", "2a", 0.25, 0.25, 0.7819], ["P", "2b", 0.25, 0.75, 0.7323]]}}, "notes_on_the_results": {"notes": ["The formation energy is relative to double hcp La, fcc Pt, hcp Zn and black P (measured enthalpies usually start from red P or else from white P, which lies higher).", "No lower state came from starting with parallel spins."]}, "run_times": {"relaxation_and_ground_state": ["The learned potential PET-MAD, first guess at the structure, which DFT may not use (20 atoms): 12 s on 4 vCPUs (Intel Xeon).", "Our DFT code, r²SCAN single point, 2 runs (20 atoms): 25 s (90 k-points, light settings) and 41 s (24 k-points, spin-polarised) on 4 vCPUs (Intel Xeon).", "Our DFT code, r²SCAN single point, 3 runs (20 atoms): from 18 s (90 k-points, spin-polarised, light settings) to 26 s (250 k-points) on 16 vCPUs (Intel Xeon), summing to 62 s.", "Our DFT code, r²SCAN relaxation, 2 runs (20 atoms): 65 s (120 k-points, 6 steps) and 73 s (250 k-points, 4 steps) on 16 vCPUs (Intel Xeon).", "Our DFT code, r²SCAN single point with band energies (20 atoms, 120 k-points, bands at 135 k-points): 48 s on 16 vCPUs (Intel Xeon).", "Our DFT code, r²SCAN single point with density of states (20 atoms, 54 k-points, 432-point k-mesh for the density of states): 29 s on 16 vCPUs (Intel Xeon).", "Our DFT code, r²SCAN+SOC single point with density of states (20 atoms, 54 k-points, 432-point k-mesh for the density of states): 69 s on 16 vCPUs (Intel Xeon).", "Together these used 97 vCPU-minutes."]}}